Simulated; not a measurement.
{"fragment": "CH3C(CH2)OH", "formula": "C3H6O", "face": "Cu(111)", "about": "Part of a network of reactions for the thermal atomic layer deposition of Cu on itself. The slab was cut from the crystal at rev-vdW-DF2's lattice (a = 3.608 Å), and is 6.2 Å thick, with its lowest 50% of atoms held. In rev-vdW-DF2's tests of this slab with Cl, CO and an adatom, a finer k-mesh than the energies' moved an energy of adsorption by up to 0.02 eV (1.4%), a wider cell (where the site was the same) by 0.03 eV (2.2%), and more held layers by 0.04 eV (3.0%), where the percentages are of those energies' mean size.", "method": "Plane-wave PAW DFT. rev-vdW-DF2 made the structures and vibrations, from starts that learned potentials proposed, and r²SCAN+rVV10, optB88-vdW and RPBE are single points on those structures. optB88-vdW is close kin to rev-vdW-DF2, so their agreement shows little, and RPBE has no dispersion, so it binds large fragments too weakly. A star marks what is adsorbed. Each fragment is alone in its cell on a clean face, where a film that grows is crowded and rough. Energies are electronic, with no zero-point energy unless they say so. The slab is Cu64, with its lowest 32 atoms held, in a cell of 0.90 nm² by 25 Å, with a dipole correction. Its k-mesh is 2×2 shifted for structures and 4×4 shifted for energies, which are extrapolated from a Gaussian smearing of 0.2 eV. Each energy had a search for lower electronic states. rev-vdW-DF2's also tested for a magnet, and the other methods have spin only where it found one. Free molecules and solids were relaxed in rev-vdW-DF2 too, in cells and meshes of their own, and each method has one cutoff for them and the slab. Atoms count as bonded within 1.22 times the sum of their covalent radii plus 0.1 Å, and hollows of different stacking aren't told apart. Wavenumbers are with the slab held still, so by the reduced mass the stretch of a bond to one of its atoms is too low, by up to about half where that atom is much the lighter.", "search": "The learned potential PET-MAD relaxed 112 starts, which were made by docking it at random sites. It then tried 64 changes to the lowest. Another learned potential relaxed 144 more starts. DFT relaxed 5 of the proposed structures.", "known_errors": ["Against 9 binding energies of H, O and small molecules on Ru, Rh and Ir, derived from measurements, the mean absolute error was 0.33 eV (29% of the mean size) in rev-vdW-DF2, 0.49 (43%) in r²SCAN+rVV10, 0.33 (29%) in optB88-vdW and 0.29 (25%) in RPBE. In rev-vdW-DF2, all of them were too strong. RPBE's error is mostly that of NH₃ and two alkanes, which it binds too weakly or not at all. In rev-vdW-DF2, 7 differences between them of over 0.2 eV (0.61 on average) were 25% off, and 100% had the right sign. So rev-vdW-DF2 missed our pass mark (0.2 eV and 25%, with differences under 50% off and 85% right in sign). Trends between faces are barely tested. No measured case had a halogen, a precursor or a large ligand, or was on Mo or a compound.", "A random 75 early fragments were searched again, about three times as hard and from another seed. In rev-vdW-DF2 that found a state over 0.1 eV lower (3% of a mean formation energy) in 6 of them, by at most 0.8 eV. The larger ones among them had had about 50 to 65 starts on PET-MAD, where later ones have 112."], "adsorption_energy_eV": {"reaction": "CH3C(CH2)OH(g) → CH3C(CH2)OH*", "rev-vdW-DF2": -0.61, "r²SCAN+rVV10": -0.83, "optB88-vdW": -0.67, "RPBE": 0.22, "range": "1.05 eV, 180% of their mean size (0.22 eV without RPBE)", "signs": "differ, but only by RPBE's"}, "formation_energy_eV": {"reaction": "3 CH4(g) + H2O(g) → CH3C(CH2)OH* + 4 H2(g)", "rev-vdW-DF2": 2.73, "r²SCAN+rVV10": 2.9, "optB88-vdW": 2.64, "RPBE": 3.93, "range": "1.29 eV, 42% of their mean size (0.26 eV without RPBE)", "signs": "agree"}, "desorption": {"about": "Whole, by detailed balance with an ideal gas, assuming that every collision sticks with no barrier, on 15 sites a nm². It may react sooner. The adsorbate's atoms vibrate harmonically on a rigid slab, with imaginary modes and those under 50 cm⁻¹ raised to that, which understates the entropy of what is loosely bound.", "°C": [200, 300, 400], "rev-vdW-DF2_zero_point_change_on_adsorbing_eV": 0.01, "free_energy_of_adsorption_at_10_Pa_eV": {"rev-vdW-DF2": [0.59, 0.83, 1.07], "r²SCAN+rVV10": [0.38, 0.61, 0.85], "optB88-vdW": [0.53, 0.77, 1.01]}, "log10_rate_constant_per_s": {"rev-vdW-DF2": [10.3, 11.3, 11.9], "r²SCAN+rVV10": [8.0, 9.4, 10.3], "optB88-vdW": [9.7, 10.8, 11.5], "range": [2.3, 1.9, 1.6]}, "unbound_at_this_structure_or_too_weakly_bound_for_a_rate_in": ["RPBE"]}, "in_rev-vdW-DF2": {"bonded": "C to 1 Cu", "bonds_to_the_slab_Å": {"C1–Cu(s)": [2.31]}, "own_bonds_Å": {"C1–C4": 1.37, "C4–C5": 1.49, "C4–O9": 1.35}, "bader_charge_e": 0.08, "bader_charges_e": {"C1": -0.13, "C4": 0.54, "C5": 0.03, "O9": -1.09}, "work_function_eV": {"clean": 5.02, "with_it": 4.25}, "d_band_centre_of_the_bonded_atoms_when_clean_eV": -2.44, "largest_move_of_a_slab_atom_Å": 0.18, "wavenumbers_cm-1": "38 43 61 82 122 150 193 405 474 485 518 727 794 847 972 994 1011 1170 1332 1352 1391 1407 1422 1550 2928 2981 3027 3049 3123 3472", "poses_and_their_eV_above_it_on_the_structures_mesh": [["C to 1 Cu", 0.0], ["C to 1 Cu", 0.08]], "structure_Å": "C1 0.00 0.00 2.44; H2 0.95 -0.54 2.41; H3 -0.90 -0.60 2.58; C4 -0.02 1.31 2.86; C5 -1.24 2.04 3.30; H6 -2.14 1.44 3.15; H7 -1.14 2.29 4.37; H8 -1.34 2.99 2.75; O9 1.09 2.08 2.94; H10 1.85 1.62 2.53; Cu(s) -0.16 0.41 0.18"}, "run_times": ["a search for a fragment's poses with the learned potential PET-MAD (74 atoms): 450 s on 16 vCPUs (AMD EPYC).", "relaxations with a learned potential, and not DFT (74 atoms): 8 s on one shared H100.", "rev-vdW-DF2 relaxation of a slab, 6 runs (64 to 74 atoms): 33 to 275 s each on 16 vCPUs (AMD EPYC, Intel Xeon).", "rev-vdW-DF2 single point on a slab, with a search for lower electronic states, 3 runs (64 to 74 atoms): 22 to 774 s each on 16 vCPUs (AMD EPYC, Intel Xeon).", "r²SCAN+rVV10 single point on a slab, with a search for lower electronic states, 2 runs (64 to 74 atoms): 210 to 258 s each on 16 vCPUs (AMD EPYC).", "optB88-vdW single point on a slab, with a search for lower electronic states, 2 runs (64 to 74 atoms): 65 to 73 s each on 16 vCPUs (AMD EPYC, Intel Xeon).", "RPBE single point on a slab, with a search for lower electronic states, 2 runs (64 to 74 atoms): 50 to 72 s each on 16 vCPUs (AMD EPYC).", "rev-vdW-DF2 force constants of an adsorbate by finite differences in the DFT code, 2 runs (74 atoms): 457 to 1,785 s each on 16 vCPUs (AMD EPYC, Intel Xeon)."]}